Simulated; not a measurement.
{"material": "amorphous Hf₄₀Si₃₇Al₂₃ oxide", "nominal_atomic_percent": {"Al": 7.97, "Hf": 13.86, "O": 65.34, "Si": 12.82}, "how_its_cells_were_made": "The learned potential PET-MAD-S 1.6 cooled 6 melts of about 101 atoms (starting temperature 4100 to 4500 K) at 91 to 98 K/ps, with its pressure corrected to DFT's, to 45% of their starting temperature, and then to 300 K in a few ps. VASP, in r²SCAN+rVV10 without spin, then relaxed each glass's atoms and volume at 0 K. Springs kept the hot anions from pairing. So fast a quench leaves more disorder than a real glass has, and the composition may really crystallise or unmix.", "cell": "Number 6 of 6. One cell's values scatter about the glass's.", "atoms_in_the_cell": {"Al": 8, "Hf": 14, "O": 66, "Si": 13}, "structure": {"method": "A learned potential's quench, last relaxed in r²SCAN+rVV10 by our DFT code.", "cubic_cell_side_angstrom": 10.793, "positions_angstrom": {"Al": [[9.39, 5.16, 3.81], [1.56, 6.43, 2.27], [6.3, 5.11, 3.22], [4.2, 1.71, 8.05], [2.16, 9.19, 9.74], [7.72, 7.11, 5.29], [1.42, 5.71, 4.98], [5.76, 9.77, 6.37]], "Hf": [[0.28, 0.36, 4.38], [5.8, 4.86, 10.67], [3.67, 0.01, 3.91], [9.25, 0.02, 7.14], [5.25, 5.13, 6.76], [2.95, 8.36, 6.89], [1.24, 1.36, 0.08], [4.58, 7.64, 1.35], [2.96, 5.96, 9.65], [9.14, 2.07, 1.5], [7.84, 6.01, 8.45], [5.78, 8.87, 9.53], [7.45, 10.33, 4.17], [6.54, 1.88, 6.59]], "O": [[2.67, 2.27, 1.15], [8.65, 2.15, 6.96], [0.73, 1.27, 8.98], [9.05, 4.37, 2.08], [0.19, 9.16, 4.52], [7.82, 5.16, 10.52], [5.4, 10.17, 4.65], [7.89, 2.09, 10.62], [0.23, 5.85, 3.68], [6.7, 1.61, 4.62], [6.21, 4.91, 8.62], [3.56, 9.27, 2.36], [6.21, 10.77, 9.91], [4.08, 6.92, 5.89], [7.02, 3.85, 6.27], [3.72, 5.38, 7.95], [1.11, 8.15, 2.02], [7.7, 5.87, 3.98], [5.04, 5.14, 4.51], [3.4, 1.66, 9.64], [2.67, 6.28, 3.77], [10.24, 5.64, 0.04], [10.25, 1.58, 3.03], [10.75, 2.98, 0.38], [9.45, 3.95, 5.07], [4.91, 8.8, 7.61], [9.45, 7.04, 5.42], [6.88, 6.39, 6.67], [5.04, 7.47, 3.37], [9.14, 0.12, 4.99], [9.17, 4.78, 7.59], [2.01, 10.27, 0.48], [8.89, 9.08, 0.34], [7.5, 1.03, 2.39], [2.33, 10.19, 8.12], [10.12, 9.02, 6.98], [1.21, 7.21, 6.02], [3.94, 8.91, 10.4], [2.1, 4.21, 5.61], [2.9, 9.67, 5.46], [2.65, 1.69, 4.73], [2.32, 7.68, 8.76], [9.03, 10.66, 9.06], [7.25, 10.75, 6.8], [5.0, 6.61, 10.19], [7.11, 8.72, 5.44], [6.52, 3.47, 2.72], [7.99, 9.06, 2.83], [7.41, 7.83, 9.02], [5.45, 2.35, 0.35], [3.92, 4.16, 10.54], [6.41, 8.44, 0.79], [0.37, 9.22, 9.8], [1.68, 10.71, 2.95], [4.89, 0.59, 6.91], [5.91, 2.2, 8.64], [2.53, 1.98, 7.27], [5.72, 5.74, 1.68], [1.49, 4.63, 9.71], [8.48, 6.87, 1.61], [0.44, 0.68, 6.47], [2.89, 6.68, 0.94], [4.82, 1.31, 2.87], [4.46, 3.1, 6.44], [10.21, 0.48, 0.55], [1.31, 4.83, 1.62]], "Si": [[8.69, 3.73, 6.46], [3.84, 2.58, 0.12], [7.94, 8.39, 1.39], [2.89, 2.83, 5.84], [10.61, 8.14, 5.71], [4.19, 6.55, 4.32], [1.98, 9.47, 1.93], [9.86, 10.0, 10.27], [1.5, 0.74, 7.69], [6.49, 1.55, 10.08], [6.28, 1.94, 3.06], [8.89, 5.51, 0.89], [0.61, 4.5, 0.25]]}}, "density": {"method": "The volume that VASP's r²SCAN+rVV10 gave after the learned potential's quench.", "known_error": "It was 4% from the measured density (root mean square) in 45 oxide glasses and dense films.", "g_per_cm3": 5.46}, "thermal_conductivity": {"method": "Calculated by the harmonic theory of Allen and Feldman, in r²SCAN+rVV10 without spin, by our plane-wave PAW DFT code. That relaxed the cell's atoms again at its volume, to 0.003 eV/Å, and found its force constants by perturbation theory, at 500 eV and Γ. They were interpolated to 4×4×4 wavevectors, with the long-ranged forces of the Born charges. A mode's diffusivity sums its couplings to the others by the heat flux, and we gave that sum's delta function a Gaussian's standard deviation of 1.3 meV, which is four spacings of the lower half of the modes. The modes have Bose–Einstein statistics, and the structure is frozen at every temperature. Anharmonicity, the long free paths of sound waves, any electrons' heat and a film's interfaces are left out.", "known_error": "It usually reads low, and it failed its check on films. For about 55 bulk oxide glasses at room temperature, it gave a median 0.8 of the measured value, and 0.65 to 1.1 for eight in ten. About a quarter of those were measured as diffusivities, which we multiplied by our own heat capacities. For 19 oxide and nitride films the median was 0.8 too, but that range was 0.5 to 1.6, and it predicted the changes between one laboratory's films no better than assuming none. In–Zn and In–Ga–Zn oxides read 0.45 to 0.75, and no oxide of Hf or Zr could be checked. Other temperatures are nearly unchecked, and the cold values can be much lower still, as Si₃N₄'s was at 100 K.", "at_300_k_w_per_m_k": 0.699, "along_x_y_and_z_at_300_k_w_per_m_k": [0.718, 0.696, 0.684], "by_temperature_w_per_m_k": {"100 K": 0.335, "150 K": 0.468, "200 K": 0.568, "250 K": 0.643, "300 K": 0.699, "400 K": 0.775, "500 K": 0.822, "600 K": 0.851}}, "dielectric_response": {"method": "Perturbation theory in r²SCAN+rVV10 by our DFT code, on a shifted 2×2×2 mesh, with the ions' part from the harmonic modes at Γ. One soft mode can dominate that part in a cell.", "known_error": "These weren't themselves checked against measurements. In 356 oxide cells both constants were a median 2% above those of a method in VASP, whose static constant erred by about 25% against measured oxides. That one was 1.6 to 1.8 times too high for five of nine films with much La or Zr, and only 0.4 to 0.6 of the four highest measured constants, those of Nb₂O₅, SrTa₂O₆, LaLuO₃ and a bismuth borate.", "electronic_dielectric_constant": 3.18, "static_dielectric_constant": 10.5, "mean_born_charges_e": {"Al": 2.94, "Hf": 4.66, "O": -2.02, "Si": 3.42}}, "run_times": ["r²SCAN+rVV10 relaxation, perturbation theory with a field and Allen–Feldman sums in our DFT code (101 atoms): 622 s on 16 vCPUs (AMD EPYC)."]}